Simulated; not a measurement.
{"formula": "BaMg2Cl6", "space_group": "P-31m", "property": "spin–orbit splittings at the band edges", "method": {"name": "r²SCAN with spin–orbit coupling", "program": "dft", "known_error": "In our tests on 11 semiconductors with no atom heavier than tellurium, r²SCAN's split-off energies were typically 5% under the measured ones (in Carrier and Wei, arXiv:cond-mat/0403409), while its gaps are usually too narrow, and its spin splittings have had only one test against measurement (Sakano et al., arXiv:1205.3005)."}, "notes": ["The bands, and so the gap, were made self-consistent with spin–orbit coupling, with no atom moved.", "The crystal has an inversion, which with time reversal keeps every level twofold, so no band's spins are split.", "Coordinates of k are in the reciprocal axes of the conventional cell.", "The remaining notes are on the crystal's structure and ground state.", "The gap of a halide in r²SCAN+rVV10 is typically 25 to 35% too narrow, by our tests."], "values": {"r²SCAN_gap_without_the_coupling_eV": 6.34, "r²SCAN_gap_with_the_coupling_eV": 6.34, "valence_top_at": "near k = (0.42, 0, 0)", "conduction_bottom_at": "Γ", "valence_spin_splitting_meV": 0, "valence_spin_splitting_coefficient_α_eV_Å": 0, "conduction_spin_splitting_meV": 0, "conduction_spin_splitting_coefficient_α_eV_Å": 0}, "structure": {"cell": {"a": 6.508, "c": 6.582}, "sites": [["Ba", "1a", 0, 0, 0], ["Mg", "2d", "1/3", "2/3", 0.5], ["Cl", "6k", 0.3734, 0, 0.2832]], "relaxed_in": "r²SCAN+rVV10", "starting_structure": "a calculated one from the Alexandria database"}, "ground_state": {"method": "r²SCAN+rVV10", "program": "dft", "energy_above_hull_meV_per_atom": 35, "magnetic_order": "none"}, "notes_on_the_results": {"notes": ["Without the coupling, neither edge is a threefold level that lies clear of the other bands, so no split-off energy is given."]}, "run_times": {"this_property": ["r²SCAN single point, 2 runs (9 atoms): 5 s (4×4×4 k-mesh) and 11 s (192 k-points) on 4 vCPUs.", "r²SCAN single point with band energies, 3 runs (9 atoms, 4×4×4 k-mesh): from 7 s (bands at 12 k-points) to 17 s (bands at 62 k-points) on 4 vCPUs, summing to 35 s.", "r²SCAN+SOC single point with band energies (9 atoms, 4×4×4 k-mesh, with a search for the band edges over many further k-points): 8 s on 16 vCPUs (AMD EPYC).", "Together these used 5.5 vCPU-minutes."]}}